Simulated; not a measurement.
{"material": "amorphous SiO₂/largely crystalline HfO₂ with an oxide layer of 75% In and 25% Ho", "family": "dipole layers between amorphous silica and largely crystalline hafnia", "design": {"dopant": "Ho", "codopant": "In", "share": 75}, "added_cations_1e14_per_cm2": {"Ho": 1.81, "In": 5.44}, "method": "Learned potentials made this structure. NEP89 quenched the two films, and PET-MAD relaxed them, and then, with every mass set to 25 u, melted the middle of the stack at 5000 K, held it at 3200 K for 4.5 ps, cooled it to 1400 K in 9 ps and then to 100 K, and relaxed it. r²SCAN in our DFT code at 500 eV (PAW, Γ point, dipole correction) then relaxed it for up to 12 steps, towards 0.12 eV/Å. Atoms tagged 0 stayed where the potentials put them, and those tagged 2 moved as one body. The undoped stacks' and crystalline oxides' values were calculated beforehand in our DFT code, with the same PAW files. A threshold shift is the vacuum step of a blank, which is the same stack with a layer of HfO₂, less this stack's. The learned potential is poor for open 4f shells, so it melted Y in place of Ho, and only the DFT relaxation tells the two apart. There Ho is trivalent, with its 4f electrons held in the core, so their levels are left out of the gap.", "check_against_measurements": "This method missed its check: for six elements, differences between mean shifts were 0.32 V off, where 0.25 was allowed and predicting no change gives 0.44. That supports a large change's direction, and not its size. The other quantities are unchecked. No measured shift was compared for Ho. No measured shift was compared for In.", "limits": "There is no silicon channel, gate metal or fixed charge, and the layer was put at the interface by hand. The potentials have no explicit long-range electrostatics. PET-MAD's energies favour large dipoles more than r²SCAN's do, so it probably exaggerates differences between layers. The slab's free faces can set its gap. The melt's height is fixed by an assumed volume for each oxide, which the added thickness mostly repeats.", "note": "This is one small glass. Its step scatters from glass to glass by 0.6 to 1.2 V, depending on the layer, so only the mean of many is a prediction. A state's shares are as our DFT code divides it among the atoms, and another division would give other shares.", "caution": "Some of these results are doubtful; see the notes after them.", "zero_of_the_shifts": "The blank only adds HfO₂ to HfO₂, which should shift nothing, yet its vacuum step lies 0.26 ± 0.05 V from that of the stack with no layer, for an unknown cause. So the zero of these shifts is unsure by about that much, and those from the blank were mostly more negative than the measured ones. This layer's mean shift is negative from the blank and positive from the stack with no layer, so the calculation doesn't show which way it moves a threshold.", "threshold_shift_of_all_cells_V": {"mean": -0.193, "standard_error": 0.067, "cells": 126, "mean_from_the_stack_with_no_layer": 0.059}, "r2SCAN": {"vacuum_step_hafnia_less_silica_eV": -1.458, "slab_gap_eV": 3.433, "highest_filled_state_shares": {"Si": 0.0, "O": 0.95, "Hf": 0.03, "In": 0.01, "Ho": 0.01}, "lowest_empty_state_shares": {"Si": 0.03, "O": 0.57, "Hf": 0.07, "In": 0.3, "Ho": 0.03}, "threshold_shift_V": 0.062, "largest_force_left_eV_per_angstrom": 0.043, "dopants": {"Ho": {"effective_coordination_number": 5.01, "oxygen_bond_angstrom": 2.256, "share_of_its_oxygens_on_Si": 0.18, "share_of_its_oxygens_on_Hf": 0.64}, "In": {"effective_coordination_number": 4.48, "oxygen_bond_angstrom": 2.102, "share_of_its_oxygens_on_Si": 0.21, "share_of_its_oxygens_on_Hf": 0.75}}, "Si_O_Si_bridges": 45, "oxygens_on_one_Si": 6, "O_O_bonds": 0}, "structure_from_the_learned_potentials": {"cell_angstrom": [10.5, 10.5, 29.0], "elements": "Si O O Si O O O O O O O O O O Si O O O O Si O Si O Si O O O Si O O Si O Si Si O O O O O Si O O Si Si Si Si Si O O O O O O Si Si O O O Si Si Si Si O O O O O O Si Si O O O O Hf O O Hf Hf O O Hf O O O O O Hf Hf O O Hf Hf O O Hf O O O O O Hf O O O Hf Hf Hf O O Hf O O O Hf O O O O O O O O Hf O Hf Hf Hf Hf O O O O O O O O Hf Hf Hf Hf O O O O O In In Ho Ho In O O O O In O In O In O O O O", "tags": "10011111001101001000000010101101100110010001010000011001001111001111100122122122222111111222112121112121222112121222112211221121211122121222111111111111111111111111", "positions_angstrom": [[5.62, 5.156, 9.916], [6.033, 1.217, 6.345], [3.886, 8.082, 8.661], [3.478, 4.509, 11.775], [1.151, 1.362, 11.916], [0.215, 6.645, 11.848], [10.203, 0.404, 9.855], [6.928, 4.28, 10.185], [4.447, 2.524, 8.072], [1.002, 2.716, 5.308], [3.232, 3.022, 12.5], [9.382, 0.27, 12.427], [8.086, 0.843, 8.031], [1.324, 7.772, 9.675], [3.244, 1.565, 8.601], [6.092, 9.52, 7.877], [2.04, 4.948, 11.267], [9.304, 9.105, 8.08], [6.905, 5.936, 6.074], [1.547, 9.244, 5.912], [5.449, 5.414, 8.324], [9.769, 4.477, 8.541], [0.288, 3.91, 7.441], [2.596, 6.413, 6.035], [6.79, 0.579, 12.29], [10.462, 9.365, 5.633], [7.871, 9.88, 10.185], [6.982, 0.121, 7.047], [10.042, 3.095, 16.058], [4.343, 4.302, 10.427], [2.14, 1.703, 5.923], [0.036, 4.059, 12.719], [5.645, 6.344, 12.602], [4.805, 9.402, 8.848], [7.857, 9.764, 5.979], [8.824, 3.155, 8.957], [5.443, 7.916, 13.053], [8.753, 5.523, 7.851], [1.642, 5.239, 5.437], [2.737, 1.676, 11.691], [5.622, 3.816, 6.172], [9.032, 7.354, 6.016], [8.516, 5.862, 6.287], [8.206, 1.364, 12.631], [4.952, 2.414, 6.521], [0.124, 0.186, 11.422], [9.152, 8.893, 6.444], [4.192, 6.049, 6.016], [2.104, 0.169, 5.371], [2.278, 7.878, 5.33], [9.487, 4.816, 5.426], [2.856, 1.889, 10.107], [0.785, 9.265, 11.705], [5.515, 5.344, 6.688], [2.284, 7.912, 8.412], [5.296, 9.747, 10.399], [2.138, 6.531, 7.59], [2.01, 1.713, 7.559], [8.921, 10.337, 9.032], [1.251, 7.765, 11.295], [0.444, 5.045, 11.523], [7.697, 2.894, 10.083], [3.814, 0.082, 8.439], [1.738, 9.137, 7.516], [10.348, 4.892, 9.993], [8.392, 2.518, 11.509], [4.262, 5.437, 12.815], [6.567, 1.67, 9.936], [6.592, 0.226, 10.707], [0.465, 4.179, 5.851], [3.65, 2.209, 5.574], [3.724, 0.598, 12.336], [7.221, 10.272, 23.625], [1.973, 3.261, 23.643], [10.054, 6.519, 18.205], [1.973, 10.266, 23.631], [4.416, 6.758, 23.692], [2.243, 10.103, 15.82], [5.846, 3.261, 22.151], [9.66, 3.265, 23.689], [7.22, 3.268, 23.619], [0.6, 10.266, 22.159], [9.662, 6.768, 23.683], [3.28, 10.156, 19.807], [1.094, 1.397, 17.885], [0.78, 10.324, 20.042], [6.326, 5.195, 17.814], [5.19, 3.298, 17.583], [7.342, 5.17, 19.524], [1.973, 6.768, 23.641], [4.417, 3.256, 23.686], [0.602, 3.268, 22.168], [2.258, 5.169, 19.517], [9.126, 4.643, 18.766], [9.986, 5.016, 21.873], [7.041, 8.546, 19.563], [2.009, 8.514, 21.679], [3.887, 4.639, 18.533], [5.947, 10.35, 20.054], [7.541, 7.971, 15.006], [7.257, 8.516, 21.674], [7.61, 1.468, 15.972], [9.984, 8.517, 21.867], [0.823, 6.721, 20.027], [2.012, 5.018, 21.686], [8.515, 8.516, 23.256], [3.265, 1.509, 23.264], [7.338, 1.382, 19.552], [2.846, 9.166, 17.575], [7.259, 5.024, 21.67], [2.209, 1.426, 19.599], [4.416, 10.258, 23.689], [3.217, 7.013, 19.267], [9.662, 10.266, 23.682], [8.512, 1.516, 23.253], [7.256, 1.517, 21.667], [8.502, 1.927, 14.104], [6.007, 6.742, 20.058], [9.985, 1.519, 21.869], [4.729, 1.509, 21.868], [5.743, 8.727, 18.008], [6.949, 3.306, 16.255], [4.734, 5.012, 21.876], [3.265, 8.508, 23.265], [6.468, 3.283, 19.879], [4.553, 10.436, 18.243], [8.512, 5.016, 23.256], [1.949, 8.589, 19.395], [5.847, 10.262, 22.157], [1.192, 3.274, 19.9], [8.37, 10.042, 19.476], [9.238, 6.544, 16.423], [2.009, 1.521, 21.679], [4.733, 8.51, 21.874], [8.994, 1.956, 18.6], [7.222, 6.767, 23.635], [6.775, 5.634, 13.463], [0.603, 6.767, 22.164], [5.852, 6.762, 22.162], [3.268, 5.009, 23.269], [10.443, 3.232, 17.937], [0.721, 9.082, 15.216], [5.229, 6.886, 15.954], [6.303, 1.285, 17.805], [3.962, 1.96, 18.83], [8.374, 7.06, 19.202], [3.829, 9.068, 12.534], [5.687, 8.783, 15.115], [7.147, 5.732, 15.587], [4.189, 1.727, 14.629], [0.273, 2.638, 14.209], [1.044, 5.062, 17.907], [3.692, 9.469, 14.585], [0.286, 8.442, 18.11], [8.878, 10.432, 16.513], [10.002, 10.453, 18.276], [4.289, 3.387, 15.913], [4.739, 6.686, 17.92], [3.912, 0.704, 16.518], [9.354, 8.535, 15.568], [6.183, 0.47, 15.063], [5.788, 6.422, 10.931], [1.886, 1.393, 14.741], [2.735, 7.591, 11.839]]}, "structure_after_r2SCAN": {"cell_angstrom": [10.5, 10.5, 29.0], "elements": "Si O O Si O O O O O O O O O O Si O O O O Si O Si O Si O O O Si O O Si O Si Si O O O O O Si O O Si Si Si Si Si O O O O O O Si Si O O O Si Si Si Si O O O O O O Si Si O O O O Hf O O Hf Hf O O Hf O O O O O Hf Hf O O Hf Hf O O Hf O O O O O Hf O O O Hf Hf Hf O O Hf O O O Hf O O O O O O O O Hf O Hf Hf Hf Hf O O O O O O O O Hf Hf Hf Hf O O O O O In In Ho Ho In O O O O In O In O In O O O O", "tags": "10011111001101001000000010101101100110010001010000011001001111001111100122122122222111111222112121112121222112121222112211221121211122121222111111111111111111111111", "positions_angstrom": [[5.622, 5.218, 9.92], [6.033, 1.217, 6.345], [3.886, 8.082, 8.661], [3.424, 4.707, 11.736], [1.087, 1.541, 11.866], [0.15, 6.827, 11.8], [10.162, 0.459, 9.856], [6.891, 4.292, 10.23], [4.447, 2.524, 8.072], [1.002, 2.716, 5.308], [3.14, 3.226, 12.454], [9.389, 0.319, 12.462], [8.086, 0.843, 8.031], [1.321, 7.829, 9.668], [3.244, 1.565, 8.601], [6.092, 9.52, 7.877], [1.992, 5.158, 11.228], [9.304, 9.105, 8.08], [6.905, 5.936, 6.074], [1.547, 9.244, 5.912], [5.449, 5.414, 8.324], [9.769, 4.477, 8.541], [0.288, 3.91, 7.441], [2.596, 6.413, 6.035], [6.806, 0.61, 12.289], [10.462, 9.365, 5.633], [7.857, 9.877, 10.183], [6.982, 0.121, 7.047], [9.889, 3.605, 15.949], [4.297, 4.433, 10.412], [2.14, 1.703, 5.923], [-0.041, 4.273, 12.672], [5.599, 6.576, 12.538], [4.805, 9.402, 8.848], [7.857, 9.764, 5.979], [8.807, 3.179, 8.95], [5.371, 8.149, 12.937], [8.753, 5.523, 7.851], [1.642, 5.239, 5.437], [2.674, 1.854, 11.662], [5.622, 3.816, 6.172], [9.032, 7.354, 6.016], [8.516, 5.862, 6.287], [8.207, 1.419, 12.621], [4.952, 2.414, 6.521], [0.113, 0.31, 11.419], [9.152, 8.893, 6.444], [4.192, 6.049, 6.016], [2.104, 0.169, 5.371], [2.278, 7.878, 5.33], [9.487, 4.816, 5.426], [2.819, 1.974, 10.073], [0.877, 9.432, 11.66], [5.515, 5.344, 6.688], [2.284, 7.912, 8.412], [5.279, 9.79, 10.397], [2.138, 6.531, 7.59], [2.01, 1.713, 7.559], [8.91, 10.337, 9.032], [1.249, 7.894, 11.28], [0.391, 5.23, 11.476], [7.679, 2.92, 10.073], [3.814, 0.082, 8.439], [1.738, 9.137, 7.516], [10.32, 4.983, 9.962], [8.419, 2.527, 11.465], [4.242, 5.619, 12.762], [6.567, 1.683, 9.93], [6.594, 0.244, 10.71], [0.465, 4.179, 5.851], [3.65, 2.209, 5.574], [3.69, 0.812, 12.308], [7.099, 10.916, 23.506], [1.851, 3.905, 23.524], [9.928, 7.137, 18.09], [1.851, 10.909, 23.512], [4.294, 7.402, 23.573], [2.204, 10.448, 15.676], [5.723, 3.905, 22.032], [9.538, 3.909, 23.57], [7.098, 3.912, 23.5], [0.478, 10.91, 22.04], [9.54, 7.412, 23.564], [3.134, 10.78, 19.66], [0.945, 2.048, 17.81], [0.653, 10.952, 19.926], [6.221, 5.754, 17.712], [5.056, 3.9, 17.473], [7.22, 5.793, 19.413], [1.851, 7.412, 23.522], [4.294, 3.9, 23.568], [0.48, 3.911, 22.049], [2.123, 5.788, 19.398], [9.001, 5.265, 18.664], [9.864, 5.66, 21.754], [6.944, 9.178, 19.447], [1.887, 9.157, 21.56], [3.753, 5.258, 18.408], [5.815, 10.976, 19.933], [7.484, 8.499, 14.751], [7.135, 9.159, 21.555], [7.472, 2.015, 15.898], [9.862, 9.161, 21.748], [0.698, 7.348, 19.906], [1.89, 5.662, 21.567], [8.393, 9.16, 23.137], [3.143, 2.152, 23.145], [7.194, 2.014, 19.44], [2.774, 9.631, 17.48], [7.137, 5.667, 21.551], [2.085, 2.06, 19.481], [4.294, 10.902, 23.57], [3.11, 7.615, 19.212], [9.54, 10.91, 23.563], [8.39, 2.16, 23.134], [7.134, 2.16, 21.548], [8.496, 2.117, 14.04], [5.885, 7.38, 19.93], [9.862, 2.163, 21.75], [4.607, 2.153, 21.749], [5.66, 9.339, 17.88], [6.832, 3.875, 16.092], [4.612, 5.656, 21.758], [3.143, 9.152, 23.146], [6.331, 3.908, 19.775], [4.436, 11.018, 18.123], [8.39, 5.66, 23.137], [1.828, 9.19, 19.289], [5.725, 10.906, 22.038], [1.066, 3.911, 19.791], [8.251, 10.687, 19.383], [9.099, 7.129, 16.326], [1.887, 2.165, 21.56], [4.611, 9.154, 21.755], [8.821, 2.58, 18.444], [7.1, 7.411, 23.516], [6.732, 5.934, 13.443], [0.481, 7.41, 22.046], [5.729, 7.406, 22.043], [3.146, 5.653, 23.15], [10.304, 3.849, 17.818], [0.624, 9.541, 15.052], [5.227, 7.407, 15.891], [6.161, 1.891, 17.689], [3.831, 2.554, 18.671], [8.256, 7.686, 19.093], [3.742, 9.28, 12.456], [5.643, 9.265, 14.981], [7.099, 6.237, 15.511], [4.078, 2.232, 14.558], [0.161, 2.919, 14.184], [0.913, 5.681, 17.786], [3.627, 9.738, 14.504], [0.173, 9.063, 17.991], [8.73, 10.948, 16.433], [9.881, 11.068, 18.165], [4.113, 3.872, 15.835], [4.636, 7.298, 17.839], [3.774, 1.16, 16.377], [9.242, 9.102, 15.414], [6.046, 1.032, 14.972], [5.798, 6.528, 10.872], [1.825, 1.761, 14.656], [2.721, 7.708, 11.848]]}, "notes_on_the_results": {"known_limit": "Where our DFT code holds a lanthanide's 4f shell in the core, it uses pslibrary's PAW files with an added f projector. That projector was set by agreement with VASP, so a repeat in VASP isn't wholly independent. "}, "run_times": ["melt and quench of 2 cells with the learned potential PET-MAD, 64 runs (164 atoms): 1,989 to 6,169 s each on 4 vCPUs (AMD EPYC, Intel Xeon).", "r²SCAN relaxation in our DFT code, 128 runs (164 atoms): 141 to 1,187 s each on 16 vCPUs (AMD EPYC, Intel Xeon).", "HSE06 single point in our DFT code, 4 runs (164 atoms): 423 to 1,317 s each on 16 vCPUs (AMD EPYC, Intel Xeon)."]}